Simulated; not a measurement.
{"formula": "Mn3Fe", "space_group": "Cmcm", "property": "magnetocrystalline anisotropy and orbital moments", "method": {"name": "r²SCAN with spin–orbit coupling, in the projected form, by second variation, summed by tetrahedra, without the spins' canting", "program": "dft", "known_error": "On 20 ferromagnetic metals in our tests, given their measured structures and orders, it had the measured easy direction for 16 and the anisotropy constant within a factor of two for 10, but another order can reverse its sign. r²SCAN has no unique form for spins that can tilt. On 60 random magnets with small cells, in the DFT code but with smearing, older PAW data and coarser k-meshes, the spin–orbit part in its multicollinear form, which we trust less, differed from the projected form's by a median of 21%, and had the other sign for 6."}, "notes": ["The remaining notes are on the crystal's structure and ground state.", "r²SCAN puts the magnetic metals Cr, Fe and Co too low in energy beside many of their compounds, so one that has been made can seem unstable, most of all where that element is among its competing phases.", "A non-collinear magnetic order, of which none was calculated, may be lower.", "r²SCAN can give a metal moments that are too large, or that the real one lacks, and can choose the wrong order.", "r²SCAN's large moments on Mn made several metals' volumes over 5% too large in our tests."], "caution": "Some of these results are doubtful; see the notes after them.", "structure": {"cell": {"a": 5.525, "b": 8.753, "c": 4.334}, "sites": [["Mn", "4c", 0, 0.1577, 0.25], ["Mn", "8g", 0.2475, 0.8999, 0.25], ["Fe", "4c", 0, 0.6404, 0.25]], "relaxed_in": "r²SCAN", "starting_structure": "a calculated one from the Open Quantum Materials Database"}, "values": {"anisotropy_constant_MJ_per_m3": 0.027, "anisotropy_energy_meV_per_magnetic_atom": 0.0022, "easy_axis": "a", "hard_axis": "b", "direction_is_clear_of_the_k_point_error": false, "spin_magnetisation_T": 1.14, "orbital_moments_μB": {"spins along a": {"Mn1": 0.008, "Mn2": 0.008, "Fe": 0.046}, "spins along c": {"Mn1": 0.006, "Mn2": 0.007, "Fe": 0.043}}}, "ground_state": {"method": "r²SCAN", "program": "dft", "energy_above_hull_meV_per_atom": 84, "magnetic_order": "ferrimagnetic"}, "notes_on_the_results": {"notes": ["In the calculated order, spins are opposed in all of the Mn1–Mn2 pairs at 2.54 Å and in none of the Fe–Mn2 pairs at 2.60 Å. An element's sites are numbered as they come in the structure. The real crystal's pattern can be another.", "Spin–orbit coupling is added to the collinear state by second variation. In r²SCAN the spin moments within atomic spheres are Mn1 −3.67, Mn2 3.28, Fe 2.40 μB. The magnetic atoms are taken to be those of Mn1, Mn2 and Fe.", "The easiest direction comes out as a. Spins along c cost 0.0022 meV per magnetic atom more, and along b, the hardest, 0.0377. The barrier between the first two is K = 0.027 MJ/m³, to within about 0.015 from the k-points and how they are summed. K is too near its error, so which direction is easier isn't settled.", "In meV per magnetic atom, the energy along c less that along a is made of +0.0078 from spin–orbit coupling in second variation with smearing, −0.0020 from removing the smearing and −0.0036 from the dipolar fields between the atoms (without a sample's shape). Half the change in each element's spin–orbit energy is Mn −0.0124, Fe +0.0198. That splits what two elements cause together equally between them, and would add up to the first part if second order were exact.", "Orbital moments are means over a site's atoms, projected on orthogonalised (Löwdin) atomic orbitals, in second variation, and positive where parallel to the atom's spin.", "The anisotropy field 2|K|/M would be 0.060 T and the hardness 0.16, but no field, magnetic hardness or energy product is given as a value, since K's sign isn't settled.", "The elements' parts nearly cancel, so second variation may be far off a self-consistent result.", "The dipolar part is summed over the spin density of the run without spin–orbit coupling. It leaves out each atom's field on itself, taking an atom to be all the points that lie nearest to it. With touching spheres as the atoms, it would be −0.0027 meV per magnetic atom, in place of −0.0036.", "In its projected form, r²SCAN sees the spin density only along the direction that is being tested, so a tilt of the spins away from that direction has no exchange field. Symmetry lets the spins cant when they lie along some of these directions. The projected form leaves out the energy of that canting, which can exceed the whole anisotropy, and reverse its sign.", "The finest k-mesh has 3,528 points. The directions' energies are summed on it by tetrahedra, which have no smearing but converge more slowly with the k-mesh. The density, the spin and orbital moments and the elements' shares have a Gaussian smearing of 0.1 eV. The PAW data and the cutoff, of 561 eV, are the defaults of the DFT code.", "The anisotropy is for 0 K, and includes the dipolar energy. We haven't tested the orbital moments against measurements. The anisotropy belongs to the distorted crystal, and can be quite different in space group P6_3/mmc, with which the relaxation began.", "The remaining notes are on the crystal's structure and ground state.", "The crystal's relaxation began in space group P6_3/mmc with 8 atoms in the primitive cell, and didn't keep that symmetry.", "Another structure of this formula, one built by analogy with a form of FeNi₃, in space group P4/mmm, lies 34 meV per atom below the crystal."]}, "run_times": {"this_property": ["r²SCAN single point (8 atoms, 441 k-points, spin-polarised): 23 s on 4 vCPUs (Intel Xeon).", "NumPy and SciPy, dipolar sum over the spin density: 2 s on 4 vCPUs (Intel Xeon).", "r²SCAN single point with force-theorem magnetic anisotropy, continued from the converged state (8 atoms, 441 k-points, 3,528-point k-mesh for the non-self-consistent bands, spin-polarised): 3.5 min on 4 vCPUs (Intel Xeon).", "Together these used 16 vCPU-minutes."]}}